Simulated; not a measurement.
{"formula": "K3GdP2S8", "space_group": "P2_1", "property": "relaxed structure and formation energy", "method": {"name": "r²SCAN+rVV10", "program": "dft"}, "notes": ["The hull is built from a list of measured and predicted phases of these elements, in the same method. Most of those were relaxed by a learned potential and then loosely by DFT, which in a few left the potential's cell as it was.", "A label such as K1 counts that element's sites, in the structure's order.", "Our list of phases has no other structure of this formula, so none was compared.", "The gap in r²SCAN+rVV10 is typically 20 to 30% too narrow, by our tests.", "r²SCAN+rVV10 can choose the wrong magnetic order, or give one to a crystal that really has none."], "caution": "Some of these results are doubtful; see the notes after them.", "values": {"formation_energy_eV_per_atom": -1.245, "energy_above_hull_meV_per_atom": 0, "cohesive_energy_eV_per_atom": 4.01, "band_gap_eV": 2.27, "gap_is_direct": false, "least_direct_gap_eV": 2.31, "density_g_per_cm3": 2.81, "volume_Å3_per_atom": 25.05, "magnetic_order": "ferromagnetic", "kind_of_order_is_decided_in_this_method": false, "net_moment_μB_per_formula_unit": 7.0, "dimensions_of_bonding": 3, "is_polar": true, "nearest_neighbours_Å": {"P–S": 2.01, "Gd–S": 2.8, "K–S": 3.17}, "neighbours": {"K1": "9 S at 3.17 to 3.60 Å", "K2": "9 S at 3.22 to 3.70 Å [2 more S at 4.26 to 4.31 Å]", "K3": "8 S at 3.27 to 3.47 Å [1 more S at 4.10 Å]", "Gd": "8 S at 2.80 to 3.38 Å and 1 P at 3.14 Å [1 more P at 3.50 Å]", "P1": "4 S at 2.01 to 2.07 Å and 1 Gd at 3.14 Å", "P2": "4 S (1 at 2.03, 2 at 2.04 and 1 at 2.06 Å)", "S1": "1 P at 2.01 Å and 5 K at 3.19 to 3.50 Å", "S2, S3, S6 and S8": "1 P at 2.03 to 2.07 Å, 1 Gd at 2.80 to 2.85 Å and 3 K at 3.19 to 3.47 Å", "S4": "1 P at 2.04 Å, 1 Gd at 2.83 Å and 4 K at 3.46 to 3.70 Å", "S5": "1 P at 2.04 Å, 4 K at 3.17 to 3.47 Å and 1 Gd at 3.38 Å", "S7": "1 P at 2.06 Å, 2 Gd at 2.86 and 3.03 Å and 1 K at 3.22 Å"}, "shortest_distances_of_other_pairs_Å": {"K–P": 3.48}, "lowest_mixture_of_other_formulas": [{"formula": "K3Gd3P4S16", "space_group": "C2/c", "share_of_atoms": 0.619, "formation_energy_eV_per_atom": -1.256, "structure_is_from": "the Materials Project"}, {"formula": "K3PS4", "space_group": "Pnma", "share_of_atoms": 0.381, "formation_energy_eV_per_atom": -1.195, "structure_is_from": "the Materials Project"}], "energy_above_that_mixture_meV_per_atom": -13}, "structure": {"cell": {"a": 9.039, "b": 6.659, "c": 11.653, "beta": 89.82}, "sites": [["K", "2a", 0.1034, -0.0019, 0.3526], ["K", "2a", 0.1342, 0.504, 0.1138], ["K", "2a", 0.3522, 0.5, 0.5822], ["Gd", "2a", 0.3858, 0.9808, 0.8526], ["P", "2a", 0.1316, 1.004, 0.6695], ["P", "2a", 0.4001, 0.0174, 0.152], ["S", "2a", 0.0668, 0.513, 0.407], ["S", "2a", 0.1485, 0.7519, 0.7722], ["S", "2a", 0.1577, 0.2434, 0.7799], ["S", "2a", 0.2124, 1.0061, 0.0549], ["S", "2a", 0.3158, 1.0011, 0.5682], ["S", "2a", 0.3933, 0.2566, 0.2608], ["S", "2a", 0.4249, 0.5681, 0.9575], ["S", "2a", 0.4172, 0.7643, 0.2487]], "relaxed_in": "r²SCAN+rVV10", "before_relaxation": {"source": "a guess, made by putting other elements into another crystal's structure, and relaxing or resizing it with learned potentials", "space_group": "P2_1", "cell": {"a": 9.662, "b": 6.766, "c": 11.583, "beta": 90.26}, "sites": [["K", "2a", 0.1057, 0, 0.3523], ["K", "2a", 0.1511, 0.4929, 0.112], ["K", "2a", 0.3218, 0.4979, 0.5954], ["Gd", "2a", 0.3792, 0.9777, 0.8528], ["P", "2a", 0.1219, 0.9998, 0.6859], ["P", "2a", 0.4151, 0.0204, 0.1563], ["S", "2a", 0.0626, 0.5092, 0.3949], ["S", "2a", 0.139, 0.7529, 0.7889], ["S", "2a", 0.1476, 0.2347, 0.7957], ["S", "2a", 0.2341, 0.9965, 0.0663], ["S", "2a", 0.2936, 0.9957, 0.5851], ["S", "2a", 0.4101, 0.2583, 0.2638], ["S", "2a", 0.4327, 0.582, 0.9617], ["S", "2a", 0.447, 0.774, 0.2532]]}}, "notes_on_the_results": {"notes": ["DFT reaches this structure both by itself and after a learned potential has taken the relaxation's first steps. No distortion of lower symmetry was looked for, except any that an order of spins or orbitals brings, so the crystal may be unstable against one.", "The lowest orders that were compared lie within 1 meV per magnetic atom of each other, so in this method the crystal would order only below about 10 K, if at all, unless other pairs of spins couple more strongly.", "Through its 8 S, Gd shares a face with 1 P, edges with 2 P, and corners with 2 Gd and 1 P. Through its 4 S, P1 shares a face with 1 Gd. Through its 4 S, P2 shares edges with 2 Gd, and a corner with 1 Gd. That count leaves out K.", "The formation energy is relative to bcc K, ferromagnetic hcp Gd, black P (measured enthalpies usually start from red P or else from white P, which lies higher) and orthorhombic S₈.", "The magnetic order is undecided, since the lowest states are too close to rank with confidence.", "The gap depends on the order: in r²SCAN+rVV10 and on the same k-points, another state, with opposed spins and no net moment, has a gap that is 0.06 eV wider.", "The band gap runs from the top of the valence bands at Γ in the majority spin to the bottom of the conduction bands at Γ in the other. The least direct gap within one spin lies at Γ."], "on_the_method": {"known_error": "On compounds with a large volume per atom in our tests, it missed measured formation enthalpies by 0.06 eV per atom and volumes by 1.7% on average. Its competing phases and elements may have used any of our builds. Put on one zero, their energies agreed within 0.13 meV per atom in nine of ten, but about one magnetic run in fifty ended in another state."}}, "run_times": {"relaxation_and_ground_state": ["The learned potential PET-OMat, first guess at the structure, which DFT may not use (28 atoms): 15 s on 4 vCPUs (AMD EPYC).", "r²SCAN+rVV10 single point, 16 runs (spin-polarised): from 12 s (28 atoms, 12 k-points, light settings) to 84 s (28 atoms, 60 k-points) on 16 vCPUs (Intel Xeon), summing to 8.0 min.", "r²SCAN+rVV10 relaxation, 3 runs (28 atoms, spin-polarised): from 32 s (12 k-points, 2 steps) to 85 s (18 k-points, 9 steps) on 16 vCPUs (Intel Xeon), summing to 2.8 min.", "r²SCAN+rVV10 single point with band energies, 2 runs (28 atoms, 60 k-points, spin-polarised): 94 s (bands at 46 k-points) and 2.2 min (bands at 12 k-points) on 16 vCPUs (Intel Xeon).", "Together these used 3.9 vCPU-hours."]}}